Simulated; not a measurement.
{"formula": "ZrCu5Al7", "space_group": "Imm2", "property": "Bader charges", "method": {"name": "r²SCAN, with Bader's analysis of the density", "program": "our DFT code", "known_error": "In our tests on over 100 crystals, our DFT code's and VASP's mean charges of an element differed by 0.01 e in the median, and by about 0.3 e at most, in perchlorates, where our DFT code's match a calculation with all the electrons."}, "notes": ["Sites are numbered by element in the order of the structure's list, and are given only where an element's atoms differ by 0.05 e or more.", "A Bader charge is not an oxidation state: in a salt it's usually smaller, and in an alloy it also counts how the atoms share the space.", "Our own script averages the atoms' charges, and gives any maximum of the density on a bond between two like atoms of a non-metal or metalloid to those atoms.", "Electrons between the atoms, as in an electride, count as an atom's unless the density has a maximum there."], "values": {"mean_charges_e": {"Zr": 1.25, "Cu": -1.43, "Al": 0.84}, "charges_of_unlike_sites_e": {"Cu1": -0.95, "Cu2": -1.55, "Al1": 0.41, "Al2": 0.96, "Al3": 0.98, "Al4": 1.0, "Al5": 0.77}, "mean_basin_volumes_Å3": {"Zr": 16.1, "Cu": 17.6, "Al": 11.4}}, "structure": {"cell": {"a": 5.049, "b": 8.549, "c": 8.511}, "sites": [["Zr", "2a", 0, 0, 0], ["Cu", "2b", 0, 0.5, 0.2627], ["Cu", "8e", 0.2483, 0.2531, 0.7426], ["Al", "2a", 0, 0, 0.3451], ["Al", "2a", 0, 0, 0.6557], ["Al", "2b", 0, 0.5, 0.7206], ["Al", "4d", 0, 0.3028, 0.4862], ["Al", "4d", 0, 0.3437, 1.0011]], "relaxed_in": "r²SCAN", "starting_structure": "a calculated one from the Alexandria database"}, "ground_state": {"method": "r²SCAN", "program": "our DFT code", "energy_above_hull_meV_per_atom": 2, "magnetic_order": "none"}, "run_times": {"this_property": ["Our DFT code, r²SCAN single point with Bader charges (13 atoms, 500 k-points): 24 s on 16 vCPUs (AMD EPYC)."]}}